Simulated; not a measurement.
{"title": "Diffusion of Ag through HfB₂, by Hf vacancies", "series": ["Ag in conducting borides, oxides and phosphides, on a metal's site", "Guests in HfB₂, on the Hf site"], "method": "Plane-wave PAW DFT in our DFT code, in a neutral periodic cell of the ideal crystal, of fixed size, at 0 K, with no zero-point energy or spin–orbit coupling. The learned potential PET-OMat-S 1.0 proposed starting structures, and gives none of the values. r²SCAN relaxed them with quicker settings: a 2×2×2 k-mesh, a smearing of 0.2 eV, coarser grids, larger cores for a host's late metals, and plane waves that fade out around 390 eV. r²SCAN's energies are single points at those structures, on a 5×5×5 mesh (interpolated from a coarser one) with that cutoff at 450 eV and a search for lower electronic and magnetic states, and are extrapolated from a smearing of 0.1 eV to none. PBEsol, RPBE and optB86b-vdW gave single points on the coarse mesh, with spin only where r²SCAN has moments and with those structures stretched to each one's own lattice, and take r²SCAN's correction for the mesh. HSE06 did likewise at r²SCAN's lattice, for r²SCAN's lowest form and highest saddle alone, though a hybrid on so coarse a mesh is unreliable in a conductor.", "search": "The potential found 8 forms and tried 48 paths between them. r²SCAN then made 9 relaxations, screened the saddles that could matter by single points, and made 3 climbing-image elastic bands, from bent starts. No saddle's vibrations were calculated. The search allows one vacancy, within 5.7 Å of the guest, and at most one host atom on a wrong site, so it leaves out clusters of vacancies. This is diffusion through the perfect lattice, while in a real film grain boundaries are often much faster.", "definitions": "The migration barrier is the highest saddle of the lowest path found on which the guest can travel without end, over the defect's lowest form. The pair has to travel as a whole, so the vacancy must also get round the guest, or leave it and come back. A binding energy is positive where the two attract. The activation energies are the highest saddle over the lone guest on its site, with and without the cost of making the vacancy, and hold at low temperature while few guests are paired. But where a vacancy costs less than the binding energy, most guests on these sites are paired in equilibrium, so the one with equilibrium vacancies counts from the pair, and equals the migration barrier. Clusters aren't allowed for. A guest that prefers another sort of site has to pay that difference too. A removed host atom goes to a reservoir at either of two limits. Each is where the host meets that pure element (hexagonal close-packed Hf; α-rhombohedral B) or, if that comes first, where the other element's vacancies cost nothing. Each method has its own limits, which are named as in r²SCAN. These are outer bounds, which ignore antisites, the host's other compounds and any that the guest would form. A relaxation volume is by how much the defect would swell the crystal at a fixed shape (which the bulk modulus also assumes), and directions are on the conventional cell's three axes.", "known_errors": "Against measurements, the main method's activation energies with equilibrium vacancies, taken at a pure element's chemical potential or midway between the two and not at these records' narrower limits, were 51% off on average (2.25 eV, and at worst 101% too high, for Mo in MoSi₂) for 10 cases in TiC, ZrC, NbC, NiAl, MoSi₂, TiSi₂, CoSi₂ and TiN, and 9 were too high. That misses our mark for the values. The other functionals erred alike. The cell's size and the search's limits explain a part. The rest, which wasn't tested, is probably that real samples are off stoichiometry, and diffuse by clusters of defects or along boundaries. So diffusion in a real film may be many decades faster. The barrier wasn't checked apart from the other terms. In tests, a final mesh 1.6 times as dense moved 9 barriers by 0.01 eV on average (0.4% of their size, and 0.03 eV at most), and 21 vacancies' formation energies by 0.03 eV on average (1.4% of their size, and 0.13 eV at most). Cells of twice the size moved 14 barriers by 0.09 eV on average (3.0% of their size, and 0.39 eV at most), and 12 vacancies' formation energies by 0.07 eV on average (2.3% of their size, and 0.29 eV at most). VASP in our DFT code's place moved 7 barriers by 0.01 eV on average (0.3% of their size, and 0.02 eV at most), and 4 vacancies' formation energies by 0.01 eV on average (0.3% of their size, and 0.02 eV at most). The search can miss a lower path or form. Of 53 routes that a test searched again, twice as hard and with other potentials, 4 ended with a saddle or a resting form over 0.1 eV lower, and 2 with one that much higher, by up to 23% of the barrier. Binding energies are less sure in proportion. The denser mesh moved 7 of them by 0.03 eV on average (9% of their size, and 0.06 eV at most), and the larger cells moved 10 by 0.04 eV (10%, and 0.14 eV at most).", "doubts": ["Some of these results are doubtful; see the notes after them."], "host": {"name": "HfB₂", "structure": "AlB₂ type", "space_group": "P6/mmm (191)", "r²SCAN lattice constants, Å": [3.137, 3.137, 3.479], "r²SCAN bulk modulus, GPa": 258, "supercell": "192 sites, at least 12.55 Å from their images", "formation energy, eV per atom": {"r²SCAN": -1.07, "PBEsol": -1.08, "RPBE": -0.98, "optB86b-vdW": -1.04}, "r²SCAN mean Bader charges, e": {"Hf": 1.69, "B": -0.85}, "r²SCAN chemical potentials, in eV from the pure elements'": {"Hf-rich": {"Hf": 0.0, "B": -1.6}, "B-rich": {"Hf": -3.21, "B": 0.0}}}, "values": {"migration barrier, eV": {"r²SCAN": 5.07, "PBEsol": 5.19, "RPBE": 4.88, "optB86b-vdW": 5.01, "HSE06": 5.22}, "vacancy's formation energy, eV": {"against pure Hf": {"r²SCAN": 4.62, "PBEsol": 5.1, "RPBE": 4.33, "optB86b-vdW": 4.76}, "Hf-rich": {"r²SCAN": 4.62, "PBEsol": 5.1, "RPBE": 4.33, "optB86b-vdW": 4.76}, "B-rich": {"r²SCAN": 1.41, "PBEsol": 1.86, "RPBE": 1.39, "optB86b-vdW": 1.63}}, "activation energy with equilibrium vacancies, eV": {"Hf-rich": {"r²SCAN": 9.76, "PBEsol": 10.33, "RPBE": 9.24, "optB86b-vdW": 9.81}, "B-rich": {"r²SCAN": 6.55, "PBEsol": 7.09, "RPBE": 6.3, "optB86b-vdW": 6.68}}, "binding energy of the lowest pair, eV": {"r²SCAN": -0.06, "PBEsol": -0.04, "RPBE": -0.03, "optB86b-vdW": -0.04}, "activation energy at a fixed concentration of vacancies, eV": {"r²SCAN": 5.13, "PBEsol": 5.23, "RPBE": 4.91, "optB86b-vdW": 5.05}, "r²SCAN binding energy of a pair 5.43 Å apart, partly with the quicker settings, eV": -0.41, "the path's highest hop that moves the guest": {"in which": "the guest moves 2.22 Å", "its top over the lowest pair, eV": {"r²SCAN": 0.58, "PBEsol": 0.7, "RPBE": 0.59, "optB86b-vdW": 0.64}}, "directions": "That barrier is for travel within the (0 0 1) plane or any equivalent. A vacancy that goes further than 5.7 Å from the guest wasn't tried, and might open more directions at that barrier.", "migration barrier in all three dimensions (an upper bound), eV": {"r²SCAN": 9.02, "PBEsol": 9.19, "RPBE": 8.55, "optB86b-vdW": 8.94}, "agreement": "r²SCAN, PBEsol, RPBE and optB86b-vdW put the migration barrier from 4.88 to 5.19 eV, a spread of 6% of r²SCAN's value."}, "rates": {"about": "Each is log₁₀ of a rate in s⁻¹, as ν exp(−E/kT) with that functional's energy. ν is 3.8 THz, the frequency in a sine-shaped well of the limiting hop's r²SCAN height, length and mass. That leaves out the entropy and the number of equivalent hops, which can add two or more decades, and an error of 0.1 eV is 0.75 decades at 400 °C.", "one pair's passages over the highest saddle": {"100 °C": {"r²SCAN": -55.9, "PBEsol": -57.5, "RPBE": -53.3, "optB86b-vdW": -55.0}, "400 °C": {"r²SCAN": -25.4, "PBEsol": -26.2, "RPBE": -23.9, "optB86b-vdW": -24.9}, "800 °C": {"r²SCAN": -11.2, "PBEsol": -11.8, "RPBE": -10.3, "optB86b-vdW": -10.9}}}, "the lowest form, in r²SCAN": {"form": "The guest is on a site of Hf, 0.46 Å from its centre. Empty site: Hf (2.7 Å from the guest).", "guest's nearest atoms' distances, Å": {"B": [2.33, 2.33, 2.33, 2.33, 2.57, 2.57, 2.57, 2.57, 2.83, 2.83, 2.83, 2.83], "Hf": [2.92, 2.92]}, "guest's Bader charge, e": 0.25, "guest's Bader volume, Å³": 14.5, "guest's moment, μB": 0.0, "relaxation volume, Å³": -0.6, "atoms around the guest (x y z from it, Å)": "B 0.21 -1.44 -1.82; B -1.36 -0.53 -1.82; B 0.21 -1.44 1.82; B -1.36 -0.53 1.82; B 1.78 -0.51 -1.78; B 1.78 -0.51 1.78; B -1.34 1.29 -1.78; B -1.34 1.29 1.78; B 0.23 2.20 -1.76; B 0.23 2.20 1.77; B 1.79 1.30 -1.77; B 1.79 1.30 1.77; Hf 1.76 -2.33 0.00; Hf -2.90 0.37 0.00; Hf 3.32 0.39 0.00; Hf -1.32 3.08 0.00"}, "the highest saddle, in r²SCAN": {"on a hop in which": "an atom of Hf moves 3.08 Å", "that atom's nearest atoms' distances, Å": {"B": [2.15, 2.15, 2.36, 2.36, 2.66, 2.66, 2.66, 2.66], "Ag": [2.67]}, "guest's nearest atoms' distances, Å": {"B": [2.3, 2.3, 2.42, 2.42, 2.43, 2.43, 2.74, 2.74, 2.74, 2.74], "Hf": [2.67, 2.78, 2.79]}, "guest's Bader charge, e": 0.02, "guest's Bader volume, Å³": 13.7, "guest's moment, μB": 0.0, "relaxation volume, Å³": 5.5, "atoms around the guest (x y z from it, Å)": "B 1.20 -0.70 -1.84; B 1.20 -0.70 1.84; B 1.16 1.13 -1.81; B 1.16 1.13 1.81; B -0.41 -1.58 -1.80; B -0.41 -1.58 1.80; Hf -2.32 1.33 0.00; B -0.47 2.02 -1.78; B -0.47 2.02 1.78; B -1.99 -0.62 -1.78; B -1.99 -0.62 1.78; Hf 2.77 0.22 0.00; Hf 1.19 -2.53 0.00; Hf 1.07 2.89 0.00; Hf -1.97 -2.39 0.00; B -1.99 1.14 -2.12; B -1.99 1.14 2.12"}, "path": {"about": "Energies here are r²SCAN's with the quicker settings, over form A, which is the lowest with the final ones. These hops can be repeated without end, and each round advances the guest by 1.57 Å along [1 0 0] on average.", "forms": {"A": {"energy, eV": 0.0, "form": "The guest is on a site of Hf, 0.46 Å from its centre. Empty site: Hf (2.7 Å from the guest)."}}, "hops": [{"from": "A", "to": "A", "in which": "an atom of Hf moves 3.08 Å", "top, eV": 5.05}, {"from": "A", "to": "A", "in which": "the guest moves 2.22 Å", "top, eV": 0.56}]}, "notes_on_the_results": {"doubts": ["In r²SCAN the guest and a vacancy on the Hf sites still repel by 0.41 eV when 5.43 Å apart. If that comes from the cell's size, that site's solution, binding and activation energies are off by up to as much."]}, "run_times": ["r²SCAN relaxation of the perfect supercell, in our DFT code (192 atoms): 156 s on 16 vCPUs (AMD EPYC).", "r²SCAN single points at the full cutoff, on the fine mesh with a search for lower electronic states, and on the coarse mesh, in our DFT code, 7 runs (191 to 192 atoms): 860 to 2,390 s each on 32 vCPUs (AMD EPYC 9755, Intel Xeon).", "single points in PBEsol, RPBE, optB86b-vdW, in our DFT code, 4 runs (191 to 192 atoms): 279 to 5,018 s each on 8 vCPUs (AMD EPYC, Intel Xeon).", "relaxations of a reference crystal or molecule in each functional, in our DFT code, 8 runs (1 to 36 atoms): 9 to 37 s each on 8 vCPUs (AMD EPYC, Intel Xeon).", "a search for forms and paths with the learned potential PET-OMat-S 1.0, which only proposes structures (191 atoms): 986 s on 8 vCPUs (Intel Xeon).", "a stretch of the search for the lowest path, which is many r²SCAN relaxations and elastic bands, in our DFT code, 2 runs (191 atoms): 869 to 2,770 s each on 16 vCPUs (AMD EPYC).", "single points in HSE06, in our DFT code (191 atoms): 111 s on one H100.", "a search for single sites' forms with the learned potential PET-OMat-S 1.0, which only proposes structures, 2 runs (191 to 192 atoms): 131 to 1,089 s each on 4 vCPUs (AMD EPYC).", "r²SCAN relaxations of one site, in our DFT code, 2 runs (191 to 192 atoms): 140 to 166 s each on 8 vCPUs (AMD EPYC)."]}